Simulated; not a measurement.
{"formula": "CsOsOBr4", "space_group": "C2/m", "property": "a calculation that gave no result", "of": {"calculation": "a fit to the energies of spin orders", "settings": {"transition": "Néel"}}, "method": {"name": "a fit to the energies of spin orders, for the crystal as relaxed in r²SCAN+rVV10", "program": "The DFT code for the ground state"}, "notes": ["The remaining notes are on the crystal's structure and ground state.", "Without a U, the gap in r²SCAN+rVV10 of a compound with moments on an open d shell can be several times too narrow.", "r²SCAN+rVV10 can choose the wrong magnetic order, or give one to a crystal that really has none."], "caution": "The crystal's structure or ground state is in some doubt; see the notes after the results.", "structure": {"cell": {"a": 12.886, "b": 3.769, "c": 8.432, "beta": 110.66}, "sites": [["Cs", "2a", 0, 0, 0], ["Os", "2d", 0, 0.5, 0.5], ["O", "2c", 0, 0, 0.5], ["Br", "4i", 0.346, 0, 0.2145], ["Br", "4i", 0.3593, 0, 0.6379]], "relaxed_in": "r²SCAN+rVV10", "starting_structure": "a calculated one from the Open Quantum Materials Database"}, "ground_state": {"method": "r²SCAN+rVV10", "program": "dft", "energy_above_hull_meV_per_atom": 53, "magnetic_order": "antiferromagnetic"}, "notes_on_the_results": {"notes": ["The calculation in r²SCAN+rVV10 gave no ordering temperature. The couplings were to be fitted to the energies of collinear orders. 14 runs were made, in cells of up to 28 atoms, of which 12 are left out, for moments that changed their sizes or directions. The k-meshes have 60 points. That leaves too few to fix the couplings, so there are no values. Spins that turn over or change size with their order don't follow a Heisenberg model.", "The remaining notes are on the crystal's structure and ground state.", "The crystal's strongest bonds, judged by their lengths, formed layers before its relaxation, and now form a three-dimensional network.", "The ground state leaves out spin–orbit coupling, which is strong on Os, and can change or remove the moments, and with them the order and any gap.", "A further run with spin–orbit coupling ended with markedly other moments than the ground state's, which may or may not be the coupling's doing."]}, "run_times": {"this_calculation": ["r²SCAN+rVV10 single point, 26 runs (spin-polarised): from 7 s (14 atoms, 54 k-points) to 68 s (28 atoms, 32 k-points) on 16 vCPUs (Intel Xeon), summing to 8.4 min."]}}